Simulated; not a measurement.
{"formula": "Rb2HoPuTe4", "space_group": "P2/m", "property": "relaxed structure and formation energy", "method": {"name": "r²SCAN+rVV10", "program": "our DFT code", "known_error": "On compounds of Pa to Cm in our tests, with or without rVV10, it missed over 50 measured formation enthalpies by 0.07 to 0.08 eV per atom and 147 volumes by 2.2% on average."}, "notes": ["A learned potential took the relaxation's first steps, and DFT finished it. No distortion of lower symmetry was looked for, except any that an order of spins or orbitals brings, so the crystal may be unstable against one.", "The hull is built from a list of measured and predicted phases of these elements, in the same method. Most of those were relaxed by a learned potential and then loosely by DFT, which in a few left the potential's cell as it was.", "The density takes Pu's mass number as 244.", "A label such as Rb1 counts that element's sites, in the structure's order.", "Our list of phases has no other structure of this formula, so none was compared.", "Ho is calculated as trivalent, with its 4f electrons held in the core, so their moment and levels are left out. Its PAW file is pslibrary's, regenerated with an added f projector that was set by agreement with VASP.", "Holding 4f in the core leaves false steps in formation energy from one lanthanide to the next. The energy above the hull mostly cancels these steps. A frozen 4f shell overstates the lanthanides' contraction. In our r²SCAN tests against measured cells, insulators' volumes were typically 2% too large with Pr or Nd and 1 to 2% too small with Dy to Tm, against 0.5% too large with Y, La or Lu.", "A partly filled 5f shell has several states in r²SCAN, and a calculation can end in one that is up to 0.1 eV per atom above the lowest, with another gap and another ranking of the magnetic orders.", "The moments on plutonium are the spins alone, without the orbital moment, which opposes the spin and is usually as large or larger. The real moments on plutonium, and their order, may be quite different, or they may vanish. With five 5f electrons plutonium's real moment is about 1 μB at most, and with six it is zero, so a larger spin here doesn't mean a larger real moment.", "Plutonium has no stable isotope, so this crystal is radioactive.", "With moments on an open 5f shell, the gap in r²SCAN+rVV10 was typically one to two thirds of HSE06's in our tests, both without spin–orbit coupling, which may narrow them.", "r²SCAN+rVV10 can choose the wrong magnetic order, or give one to a crystal that really has none."], "structure": {"cell": {"a": 7.892, "b": 4.519, "c": 8.793, "beta": 107.23}, "sites": [["Rb", "1a", 0, 0, 0], ["Rb", "1e", 0.5, 0.5, 0], ["Ho", "1f", 0, 0.5, 0.5], ["Pu", "1g", 0.5, 0, 0.5], ["Te", "2m", 0.2271, 0, 0.7012], ["Te", "2n", 0.2585, 0.5, 0.2968]], "relaxed_in": "r²SCAN+rVV10", "before_relaxation": {"source": "a calculated one from the Alexandria database", "space_group": "P2/m", "cell": {"a": 7.924, "b": 4.562, "c": 8.916, "beta": 107.19}, "sites": [["Rb", "1a", 0, 0, 0], ["Rb", "1e", 0.5, 0.5, 0], ["Ho", "1f", 0, 0.5, 0.5], ["Pu", "1g", 0.5, 0, 0.5], ["Te", "2m", 0.2276, 0, 0.6989], ["Te", "2n", 0.2627, 0.5, 0.3012]]}}, "values": {"formation_energy_eV_per_atom": -1.546, "energy_above_hull_meV_per_atom": 1, "band_gap_eV": 0.8, "gap_is_direct": false, "least_direct_gap_eV": 0.93, "density_g_per_cm3": 6.04, "volume_Å3_per_atom": 37.44, "magnetic_order_without_4f_moments": "antiferromagnetic", "kind_of_order_is_decided_in_this_method": true, "net_moment_without_4f_moments_μB_per_formula_unit": 0.0, "dimensions_of_bonding": 3, "is_polar": false, "nearest_neighbours_Å": {"Ho–Te": 3.08, "Pu–Te": 3.15, "Rb–Te": 3.59}, "neighbours": {"Rb1": "6 Te (2 at 3.59 and 4 at 3.60 Å) [RbTe₆ octahedron, angles 77 to 103°]", "Rb2": "6 Te (4 at 3.65 and 2 at 3.66 Å) [RbTe₆ octahedron, angles 77 to 103°]", "Ho": "6 Te (2 at 3.08 and 4 at 3.09 Å) [HoTe₆ octahedron, angles 86 to 94°]", "Pu": "6 Te (4 at 3.15 and 2 at 3.17 Å) [PuTe₆ octahedron, angles 85 to 95°]", "Te1": "2 Ho at 3.09 Å, 1 Pu at 3.17 Å and 3 Rb (1 at 3.59 and 2 at 3.65 Å)", "Te2": "1 Ho at 3.08 Å, 2 Pu at 3.15 Å and 3 Rb (2 at 3.60 and 1 at 3.66 Å)"}, "lowest_mixture_of_other_formulas": [{"formula": "RbHoTe2", "space_group": "R-3m", "share_of_atoms": 0.5, "formation_energy_eV_per_atom": -1.641, "structure_is_by_analogy": true}, {"formula": "RbPuTe2", "space_group": "R-3m", "share_of_atoms": 0.5, "formation_energy_eV_per_atom": -1.453, "structure_is_by_analogy": true}], "energy_above_that_mixture_meV_per_atom": 1}, "notes_on_the_results": {"notes": ["Through its 6 Te, Ho shares edges with 2 Ho and 4 Pu. Through its 6 Te, Pu shares edges with 4 Ho and 2 Pu. That count leaves out Rb.", "The formation energy is relative to bcc Rb, hcp Ho (taken without spin, though weak 5d moments would lower that metal by about 20 meV per atom in r²SCAN with 4f frozen), distorted δ-Pu (not its usual form, antiferromagnetic in r²SCAN+rVV10, unlike the real metal) and trigonal Te.", "Its gap is called direct or indirect in the zone of the magnetic cell, which is twice as large as the crystal's primitive cell and folds its bands. Spin–orbit coupling, which is left out, splits the 5f bands of plutonium, and may change the band gap markedly.", "A further run with spin–orbit coupling gave no result, since in it the electrons did not reach self-consistency."]}, "run_times": {"relaxation_and_ground_state": ["The learned potential PET-OMat, first guess at the structure, which DFT may not use (8 atoms): 11 s on 4 vCPUs (AMD EPYC).", "Our DFT code, r²SCAN+rVV10 single point, 8 runs (8 atoms, spin-polarised): from 17 s (36 k-points, light settings) to 39 s (48 k-points, light settings) on 4 vCPUs (AMD EPYC), summing to 3.7 min.", "Our DFT code, r²SCAN+rVV10 single point, 11 runs (spin-polarised): from 19 s to 2.5 min (both of those: 16 atoms, 24 k-points, light settings) on 16 vCPUs, summing to 9.2 min.", "Our DFT code, r²SCAN+rVV10 relaxation, 5 runs (spin-polarised): from 38 s (8 atoms, 140 k-points, 2 steps) to 8.3 min (16 atoms, 36 k-points, 7 steps) on 16 vCPUs, summing to 13 min.", "Our DFT code, r²SCAN+rVV10 single point with band energies, 3 runs (16 atoms, 64 k-points, spin-polarised): from 71 s (bands at 10 k-points) to 3.8 min (bands at 46 k-points) on 16 vCPUs, summing to 6.3 min."]}}